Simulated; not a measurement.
{"property": "core-level binding energies and their shifts (XPS)", "surface": "fluorinated monoclinic HfO₂(001), with 7.6 bridging F per nm²", "species": "HNMe2 (dimethylamine), adsorbed whole. Its N is bonded to 1 Hf of the surface. It donates 1 hydrogen bond.", "structure_from": "r²SCAN+rVV10 in our DFT code relaxed it, after a search with a learned potential. It's the lowest structure found in which the adsorbate stays whole, and its reactions, which may lead lower, weren't searched for. In that functional it lies at -1.80 eV from the clean slab and the free adsorbate.", "series": ["Core levels after adsorption of HNMe2 on monoclinic HfO₂(001), changing how the surface is ended"], "slab": "The slab was cut from the bulk crystal, with 4 trilayers, of which the lowest is held. Water was split on it, at places that were sought with the learned potential PET-MAD and ranked in r²SCAN+rVV10, and each OH was then replaced by F. Its back has the same ending, which is held too. Here its cell has 16 F, 56 O, 32 Hf, 2 C, N and 7 H in all, on 1.06 nm², which makes 0.95 of the added species per nm². A form in which half of the F have changed places with O is lower by about 0.01 eV for each F. The clean face is metastable, as a rearranged form of a slab of 104 atoms lies about 0.2 eV lower in r²SCAN+rVV10.", "definition": "A binding energy is the energy that takes one electron out of that atom's core shell, with the other electrons relaxed and the nuclei held, as in the main line of an X-ray photoelectron spectrum (XPS). It counts from the clean face's vacuum level, with the substrate's own lines held where they are on the clean face, as spectra are aligned in practice. A measured spectrum counts from the sample's Fermi level, and so lies several eV lower, so it's the distances between the lines here, the substrate's included, that compare with one. A shift is this line less the other, so that a positive one is a higher binding energy. Its initial-state part is the change in the depth of the shell's Kohn–Sham level without a hole, and its final-state part is the rest, which is negative where the hole is better screened. Satellites, multiplets and vibrations are left out.", "method": "Plane-wave PAW DFT in VASP 6.6.1, in r²SCAN, HSE06 and PBEsol, all on that one structure, with a cutoff of 450 eV, real-space projectors, Gaussian smearing of 0.05 eV, the Γ point, and the Coulomb kernel cut off across the vacuum. The PAW files are F, O, Hf_sv_GW, C, N_GW and H. Each energy is the difference of two self-consistent total energies, with and without the hole (ΔSCF). The hole is spherical and has no spin, and the rest of the core is frozen. The runs have no spin. The electron leaves the slab. Our own classical correction turns the thin slab, with a hole in every cell, into a thick solid with one hole. It treats the hole as a charge in a layered dielectric (after Komsa and Pasquarello, Phys. Rev. Lett. 110, 095505, 2013), whose permittivity is the slab's own answer to a field in r²SCAN. With a hole the bands' fillings are held, with few or no empty bands, so VASP's warnings of too few bands and of their order are expected. The energy is minimised until a step gains under 3 meV, or for at most 16 steps (twice, if those still gain over 30), in PBEsol from the ground state's orbitals, and then in each other functional from the last one's. That aims at the state which grows out of the ground state, though where the hole pulls an empty level down, electrons can drift into it. Charges are Bader's, from critic2, and count the hole's own. They're only a rough guide to a shift, since a hole makes its atom's basin swell, and the border between two atoms of one element moves easily. So a species' gain of Bader electrons overstates what the hole draws from the slab, most of all where its atom is bonded to the surface. A bond here is a distance within about 0.4 Å of the sum of two covalent radii.", "scale": "The calculation gives only differences, so each functional is made to match one measured line of each element, which no shift depends on: N 1s at 405.52 eV in NH3 gas (as given by Jana and Herbert, 2023); C 1s at 290.84 eV in CH4 gas (as given by Wang and Chong, 2025); Hf 4f7/2 at 14.2 eV from the Fermi level in hafnium (as given by the X-Ray Data Booklet), with HSE06 made to match r²SCAN on HfCl4 gas instead; O 1s at 539.9 eV in H2O gas (as given by Ozaki et al., 2016). ", "known_errors": "Our lab check was on OH, water and small molecules on oxides, half of them on TiO₂. r²SCAN missed 14 measured shifts between two lines of one element in one sample by 0.30 eV on average, or 11% of their mean size (HSE06 by 0.31 eV and PBEsol by 0.29 eV), and by 1.1 at most, and had the right sign in 14 of the 14 of 0.2 eV or more. It missed 4 distances between lines of unlike elements by 0.34 eV on average, or 0.16% (HSE06 by 0.26 eV and PBEsol by 0.53 eV), and by 0.5 at most. That met our own marks. It had no case like this one, with such a species on this sort of substrate, so these values' errors may be larger. A transition metal's own line in a compound is less sure: r²SCAN missed 6 measured shifts of Ti, Cr, Fe and Co between gases by 0.45 eV on average, or 18% (HSE06 by 0.30 eV). The scale of Hf is set in a metallic crystal, and carries over to other materials less well. On such scales r²SCAN's binding energies of gases were off from measurements by -0.1 to +0.1 eV for Sn, -1.2 to -0.3 eV for Ti, -1.1 to -0.3 eV for Cr, +0.3 to +0.4 eV for Fe and +0.2 to +0.9 eV for Co (at most 0.3%), and no other element was tested. A distance between such a line and another element's has that error too, and shifts between like compounds should be surer. On the molecules by which we chose the PAW files, r²SCAN's shifts differed on average from those of all-electron PySCF, whose whole core relaxes, by 0.04 eV for N (1%; 8 molecules; 0.02 eV in the final-state part alone), 0.05 eV for C (1%; 10 molecules; 0.03 eV in the final-state part alone), 0.04 eV for Hf (2%; 3 molecules; 0.25 eV in the final-state part alone) and 0.03 eV for O (2%; 8 molecules; 0.05 eV in the final-state part alone). In tests on a few insulators and semiconductors, a line moved by 0.03 eV on average and 0.16 at most with the holes twice as far apart, at the same coverage (21 holes, in PBEsol); by 0.03 eV on average and 0.10 at most with a thicker slab (9 holes, in PBEsol); by 0.01 eV on average and 0.08 at most with a finer k-mesh (15 holes, in PBEsol); by 0.03 eV on average and 0.13 at most with a cutoff of 600 eV and exact projectors (9 holes, in r²SCAN). Between our thin slabs of one compound, the distance of the substrate's own lines from each other varies by up to about 0.4 eV (0.7 in SrTiO₃). No shift of a surface species from a free molecule was checked against measurements, and such a one also has the error of the face's vacuum level. The lines are for this coverage, and include the field of the species in the other cells. In three PBEsol tests outside metals, a quarter of the coverage moved a line by 0.14 to 0.37 eV, or 14 to 27% of the species' change to the vacuum level. A line also depends on its structure: bonds 0.02 Å shorter moved one molecule's Hf 4f by 0.22 eV.", "substrate": {"about": "Its own lines are of a hole on one atom near the clean slab's middle, which is only 5 Å under its outermost atoms, moved by their initial-state shifts to the mean of that element's atoms there.", "binding_energy_eV": {"Hf 4f7/2": {"r²SCAN": 22.56, "HSE06": 22.59, "PBEsol": 22.15}, "O 1s": {"r²SCAN": 536.44, "HSE06": 536.48, "PBEsol": 536.52}}, "standard_deviation_of_those_atoms'_levels_in_r²SCAN_eV": {"Hf": 0.04, "O": 0.17}, "electronic_permittivity_in_the_slab's_middle_in_r²SCAN": 4.3, "change_of_the_vacuum_level_from_the_clean_face's_in_r²SCAN_eV": -0.87}, "lines": [{"line": "N 1s", "atom": "N1", "which_is": "N in HNMe2, bonded to H and 2 C, and to Hf of the surface", "atoms_like_it_with_itself": 1, "bond_lengths_ang": {"H": [1.02], "C": [1.47, 1.48], "surface Hf": [2.35]}, "hydrogen_bonds": ["donated to O, 2.12 Å from the H"], "height_over_the_clean_face's_outermost_heavy_atom_ang": 1.1, "binding_energy_eV": {"r²SCAN": 405.6, "HSE06": 405.69, "PBEsol": 405.65}, "shifts": [{"from": "free HNMe2's N bonded to H and 2 C", "eV": {"r²SCAN": 0.74, "HSE06": 0.81, "PBEsol": 0.68}, "initial-state_part_in_r²SCAN_eV": 2.4, "final-state_part_in_r²SCAN_eV": -1.66}], "in_r²SCAN": {"bader_charge_without_and_with_the_hole_e": [-1.2, -1.22], "species'_gain_of_bader_electrons_with_the_hole": 0.18, "correction_for_the_hole's_images_already_included_eV": 3.3}}, {"line": "C 1s", "atom": "C2", "which_is": "C in HNMe2, bonded to 3 H and N", "atoms_like_it_with_itself": 2, "bond_lengths_ang": {"H": [1.09, 1.09, 1.09], "N": [1.47]}, "height_over_the_clean_face's_outermost_heavy_atom_ang": 1.7, "binding_energy_eV": {"r²SCAN": 291.46, "HSE06": 291.51, "PBEsol": 291.38}, "shifts": [{"from": "free HNMe2's C bonded to 3 H and N", "eV": {"r²SCAN": 0.06, "HSE06": 0.1, "PBEsol": -0.03}, "initial-state_part_in_r²SCAN_eV": 1.32, "final-state_part_in_r²SCAN_eV": -1.26}], "in_r²SCAN": {"bader_charge_without_and_with_the_hole_e": [0.36, -0.78], "species'_gain_of_bader_electrons_with_the_hole": 0.12, "range_of_the_like_atoms'_initial-state_shifts_from_this_one_eV": [0.0, 0.09], "correction_for_the_hole's_images_already_included_eV": 3.41}}, {"line": "Hf 4f7/2", "atom": "Hf3", "which_is": "surface Hf bonded to 4 O and 2 F, and to N of the species", "atoms_like_it_with_itself": 1, "bond_lengths_ang": {"O": [1.94, 2.05, 2.17, 2.27], "F": [2.1, 2.17], "species N": [2.35]}, "height_over_the_clean_face's_outermost_heavy_atom_ang": -1.0, "binding_energy_eV": {"r²SCAN": 22.54, "HSE06": 22.57, "PBEsol": 22.14}, "shifts": [{"from": "the substrate's own line", "eV": {"r²SCAN": -0.02, "HSE06": -0.02, "PBEsol": -0.01}, "initial-state_part_in_r²SCAN_eV": -0.27, "final-state_part_in_r²SCAN_eV": 0.25}], "in_r²SCAN": {"bader_charge_without_and_with_the_hole_e": [2.65, 2.8], "correction_for_the_hole's_images_already_included_eV": 2.95}}], "agreement_of_the_functionals": {"shifts_whose_sign_they_agree_on": 1, "shifts_whose_sign_they_disagree_on": 0, "other_shifts_within_0.1_eV_of_zero_in_one_or_more": 2, "their_mean_span": "0.09 eV, or 32% of the shifts' mean size"}, "clean_face's_top_atoms'_binding_energies_in_r²SCAN_eV": ["Hf bonded to 4 O and 2 F, 1.1 Å deep: 22.73", "Hf bonded to 5 O and 2 F, 1.4 Å deep: 22.87"], "structure": {"about": "In Å, with z along the outward normal. The atoms with lines are numbered, and the rest of the species and the slab's nearest atoms follow.", "cell_ang": [[10.179, 0.0, 0.0], [0.0, 10.368, 0.0], [0.0, 0.0, 24.0]], "atoms": ["N1 0.00 0.00 0.00", "C2 -0.25 1.31 0.64", "Hf3 -1.09 -0.36 -2.05", "C -0.21 -1.08 0.98", "H 0.03 -2.04 0.54", "H 0.41 -0.92 1.87", "H -1.26 -1.09 1.28", "H 0.99 -0.02 -0.27", "H -0.03 2.11 -0.06", "H 0.38 1.43 1.53", "H -1.30 1.38 0.91", "O -2.49 0.75 -1.28", "O 0.22 1.03 -2.79", "F -2.13 -1.87 -1.03", "O 2.69 0.73 -1.29", "O -1.63 -1.89 -3.50", "F 0.56 -1.74 -1.82", "O -2.12 0.65 -3.81", "F 0.57 3.58 -1.72", "F -2.05 3.31 -1.10", "F 2.99 -1.87 -1.08", "Hf 1.93 2.12 -2.49", "Hf -3.17 2.11 -2.48", "Hf -3.14 -3.06 -2.46", "Hf -0.54 1.73 -4.73", "F 3.03 3.30 -1.10", "Hf -2.74 -0.88 -5.15", "Hf 3.97 -0.40 -2.22"]}, "run_times": ["the ground state of a slab in VASP, in PBEsol and then r²SCAN and then HSE06, with its answer to a field (114 atoms): 2,232 s on 16 vCPUs (AMD EPYC).", "a core hole of a slab in VASP, in PBEsol and then r²SCAN and then HSE06, 3 runs (114 atoms): 1,415 to 1,738 s each on 16 vCPUs (AMD EPYC, Intel Xeon)."]}